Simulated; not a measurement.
{"formula": "MnCoSi", "space_group": "P-62m", "property": "electric field gradients and quadrupole couplings", "method": {"name": "r²SCAN", "program": "dft", "known_error": "In our tests on 74 crystals, none a known magnet or with a U, 83 quadrupole couplings lay typically 10% from the measured ones, but small ones can be far off, and in four salts with nearly degenerate d orbitals Fe's Mössbauer splittings were mostly 1.6 to 3 times too large."}, "notes": ["The gradients are for atoms at rest. Vzz is the tensor's principal value of largest size. A coupling is the size of eQVzz/h, for the isotope's tabulated quadrupole moment Q (Stone, IAEA, INDC(NDS)-0833, 2021). A site's number counts its element's sites in the structure's order.", "The gradients are those of the magnetic state, whose order, uneven filling of the orbitals or slight distortion can give a site a gradient or an asymmetry that the structure's symmetry forbids. Where it makes a site's atoms differ, the largest is given. An NQR line leaves out the hyperfine field of that order, which would split it.", "The remaining notes are on the crystal's structure and ground state.", "r²SCAN puts the magnetic metals Cr, Fe and Co too low in energy beside many of their compounds, so one that has been made can seem unstable, most of all where that element is among its competing phases.", "r²SCAN can give a metal moments that are too large, or that the real one lacks, and can choose the wrong order.", "r²SCAN's large moments on Mn made several metals' volumes over 5% too large in our tests."], "caution": "Some of these results are doubtful; see the notes after them.", "values": {"sites": {"Mn": {"Vzz_1e21_V_per_m2": -1.21, "asymmetry": 0.08, "isotope": "55Mn", "quadrupole_coupling_size_MHz": 9.66, "highest_NQR_line_MHz": 2.89}, "Co": {"Vzz_1e21_V_per_m2": 1.89, "asymmetry": 0.84, "Vzz_axis": "along c", "isotope": "59Co", "quadrupole_coupling_size_MHz": 19.2, "highest_NQR_line_MHz": 3.8}, "Si1": {"Vzz_1e21_V_per_m2": -1.1, "asymmetry": 0.0}, "Si2": {"Vzz_1e21_V_per_m2": 1.71, "asymmetry": 0.0}}}, "structure": {"cell": {"a": 6.189, "c": 3.255}, "sites": [["Mn", "3f", 0.4039, 0, 0], ["Co", "3g", 0.7458, 0, 0.5], ["Si", "1a", 0, 0, 0], ["Si", "2d", "1/3", "2/3", 0.5]], "relaxed_in": "r²SCAN", "starting_structure": "a calculated one from the Open Quantum Materials Database"}, "ground_state": {"method": "r²SCAN", "program": "dft", "energy_above_hull_meV_per_atom": 24, "magnetic_order": "ferromagnetic"}, "notes_on_the_results": {"notes": ["By Löwdin's projections, Co's d orbitals hold 7.97 electrons, and dxy + dx²−y² − (dxz + dyz)/2 − dz² is −0.03, with z along the axis of Vzz. These counts move charge from anions to cations, so they compare only between sites with like neighbours, and to about 0.03 electron. A positive imbalance makes Vzz more positive, but uneven p orbitals, which aren't counted, often outweigh it.", "At Mn, Si1 and Si2, a coarser mesh of k-points may change the gradient by up to a quarter, or by 0.04 × 10²¹ V/m² where it is small.", "Where the asymmetry is near 1, Vzz's sign and axis say little.", "The remaining notes are on the crystal's structure and ground state.", "The crystal lies 24 meV per atom above another structure of this formula, a measured one (COD 1009071) in space group Pnma."]}, "run_times": {"this_property": ["r²SCAN single point with electric field gradients, 2 runs (9 atoms, spin-polarised): 47 s (2,420 k-points) and 66 s (4,225 k-points) on 16 vCPUs (AMD EPYC).", "r²SCAN single point (9 atoms, 960 k-points, spin-polarised): 1.9 min on 4 vCPUs (AMD EPYC).", "Together these used 38 vCPU-minutes."]}}